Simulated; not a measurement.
{"formula": "Na3Ca2USe6", "space_group": "C2/m", "property": "Bader charges", "method": {"name": "r²SCAN+rVV10, with Bader's analysis of the density", "program": "our DFT code", "known_error": "In our tests on over 100 crystals, our DFT code's and VASP's mean charges of an element differed by 0.01 e in the median, and by about 0.3 e at most, in perchlorates, where our DFT code's match a calculation with all the electrons."}, "notes": ["A Bader charge is not an oxidation state: in a salt it's usually smaller, and in an alloy it also counts how the atoms share the space.", "Our own script averages the atoms' charges, and gives any maximum of the density on a bond between two like atoms of a non-metal or metalloid to those atoms.", "The values leave out spin–orbit coupling.", "The remaining notes are on the crystal's structure and ground state.", "A partly filled 5f shell has several states in r²SCAN, and a calculation can end in one that is up to 0.1 eV per atom above the lowest, with another gap and another ranking of the magnetic orders.", "The ground state's moments on uranium are the spins alone, without the orbital moments that spin–orbit coupling brings. The real moments on uranium, and their order, may be quite different, or they may vanish.", "r²SCAN puts the filled 5f levels of uranium too high and the empty ones too low, so the real gap may be much wider than r²SCAN's.", "With spin–orbit coupling a gap in r²SCAN+rVV10 is usually too narrow, so it needn't be nearer the real one than the gap without.", "r²SCAN+rVV10 can choose the wrong magnetic order, or give one to a crystal that really has none."], "caution": "The crystal's structure or ground state is in some doubt; see the notes after the results.", "values": {"mean_charges_e": {"Na": 0.86, "Ca": 1.49, "U": 2.04, "Se": -1.26}, "mean_basin_volumes_Å3": {"Na": 9.6, "Ca": 13.7, "U": 19.6, "Se": 38.4}}, "structure": {"cell": {"a": 7.2, "b": 12.471, "c": 7.23, "beta": 109.48}, "sites": [["Na", "2a", 0, 0, 0], ["Na", "4g", 0, 0.3306, 0], ["Ca", "4h", 0, 0.1665, 0.5], ["U", "2d", 0, 0.5, 0.5], ["Se", "4i", 0.2629, 0, 0.7313], ["Se", "8j", 0.2358, 0.3421, 0.7342]], "relaxed_in": "r²SCAN+rVV10", "starting_structure": "a calculated one from the Alexandria database"}, "ground_state": {"method": "r²SCAN+rVV10", "program": "our DFT code", "energy_above_hull_meV_per_atom": 0, "magnetic_order": "antiferromagnetic"}, "notes_on_the_results": {"notes": ["The remaining notes are on the crystal's structure and ground state.", "The ground state's band edges weren't searched for again with spin–orbit coupling, so its gap with that may be too wide."]}, "run_times": {"this_property": ["Our DFT code, r²SCAN+rVV10 single point with Bader charges (24 atoms, 90 k-points, spin-polarised): 96 s on 16 vCPUs (AMD EPYC)."]}}